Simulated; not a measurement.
{"formula": "Na4Si2S5", "space_group": "P-1", "property": "spin–orbit splittings at the band edges", "method": {"name": "r²SCAN with spin–orbit coupling", "program": "dft", "known_error": "In our tests on 11 semiconductors with no atom heavier than tellurium, r²SCAN's split-off energies were typically 5% under the measured ones (in Carrier and Wei, arXiv:cond-mat/0403409), while its gaps are usually too narrow, and its spin splittings have had only one test against measurement (Sakano et al., arXiv:1205.3005)."}, "notes": ["The bands, and so the gap, were made self-consistent with spin–orbit coupling, with no atom moved.", "The crystal has an inversion, which with time reversal keeps every level twofold, so no band's spins are split.", "Coordinates of k are in the reciprocal axes of the conventional cell.", "The remaining notes are on the crystal's structure and ground state.", "The gap in r²SCAN is typically 20 to 30% too narrow, by our tests."], "structure": {"cell": {"a": 6.736, "b": 7.711, "c": 10.028, "alpha": 73.37, "beta": 70.35, "gamma": 80.82}, "sites": [["Na", "1a", 0, 0, 0], ["Na", "1h", 0.5, 0.5, 0.5], ["Na", "2i", 0.078, 0.4816, 0.3153], ["Na", "2i", 0.204, 0.0018, 0.5949], ["Na", "2i", 0.27, 0.509, 0.899], ["Si", "2i", 0.3806, 0.1548, 0.1655], ["Si", "2i", 0.4263, 0.8403, 0.2273], ["S", "2i", 0.0739, 0.2425, 0.1524], ["S", "2i", 0.1753, 0.7486, 0.4177], ["S", "2i", 0.2729, 0.2488, 0.7498], ["S", "2i", 0.3748, 0.7487, 0.0494], ["S", "2i", 0.4548, 0.247, 0.3199]], "relaxed_in": "r²SCAN", "starting_structure": "a guess, made by putting other elements into another crystal's structure, and relaxing or resizing it with learned potentials"}, "values": {"r²SCAN_gap_without_the_coupling_eV": 3.67, "r²SCAN_gap_with_the_coupling_eV": 3.67, "valence_top_at": "zone-boundary point k = (0.5, 0.5, 0)", "conduction_bottom_at": "zone-boundary point k = (0, 0.5, 0.5)", "valence_spin_splitting_meV": 0, "valence_spin_splitting_coefficient_α_eV_Å": 0, "conduction_spin_splitting_meV": 0, "conduction_spin_splitting_coefficient_α_eV_Å": 0}, "ground_state": {"method": "r²SCAN", "program": "dft", "energy_above_hull_meV_per_atom": 0, "magnetic_order": "none"}, "notes_on_the_results": {"notes": ["Without the coupling, neither edge is a threefold level that lies clear of the other bands, so no split-off energy is given."]}, "run_times": {"this_property": ["r²SCAN+SOC single point with band energies (22 atoms, 24 k-points, with a search for the band edges over many further k-points): 25 s on 16 vCPUs (Intel Xeon)."]}}